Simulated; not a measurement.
{"formula": "CsLaVSe4", "space_group": "P2_1/m", "property": "electric field gradients and quadrupole couplings", "method": {"name": "r²SCAN+rVV10", "program": "dft", "known_error": "In our tests on 74 crystals, none a known magnet or with a U, 83 quadrupole couplings lay typically 10% from the measured ones, but small ones can be far off, and in four salts with nearly degenerate d orbitals Fe's Mössbauer splittings were mostly 1.6 to 3 times too large."}, "notes": ["The gradients are for atoms at rest. Vzz is the tensor's principal value of largest size. A coupling is the size of eQVzz/h, for the isotope's tabulated quadrupole moment Q (Stone, IAEA, INDC(NDS)-0833, 2021). A site's number counts its element's sites in the structure's order.", "The gradients are those of the magnetic state, whose order, uneven filling of the orbitals or slight distortion can give a site a gradient or an asymmetry that the structure's symmetry forbids. Where it makes a site's atoms differ, the largest is given. An NQR line leaves out the hyperfine field of that order, which would split it.", "The remaining notes are on the crystal's structure and ground state.", "r²SCAN+rVV10 can choose the wrong magnetic order, or give one to a crystal that really has none."], "caution": "Some of these results are doubtful; see the notes after them.", "values": {"sites": {"Cs": {"Vzz_1e21_V_per_m2": 4.32, "asymmetry": 0.76, "isotope": "133Cs", "quadrupole_coupling_size_MHz": 0.358, "highest_NQR_line_MHz": 0.072}, "La": {"Vzz_1e21_V_per_m2": 8.91, "asymmetry": 0.81, "isotope": "139La", "quadrupole_coupling_size_MHz": 44.4, "highest_NQR_line_MHz": 8.84}, "V": {"Vzz_1e21_V_per_m2": -7.47, "asymmetry": 0.36, "Vzz_axis": "at 52° to its shortest bond (to Se)", "isotope": "51V", "quadrupole_coupling_size_MHz": 9.39, "highest_NQR_line_MHz": 1.98}, "Se1": {"Vzz_1e21_V_per_m2": 6.2, "asymmetry": 0.89}, "Se2": {"Vzz_1e21_V_per_m2": -3.21, "asymmetry": 0.33}, "Se3": {"Vzz_1e21_V_per_m2": -4.15, "asymmetry": 0.54}}}, "structure": {"cell": {"a": 6.906, "b": 7.01, "c": 9.729, "beta": 108.94}, "sites": [["Cs", "2e", 0.2404, 0.25, 0.4391], ["La", "2e", 0.2765, 0.25, 0.9561], ["V", "2e", 0.7202, 0.25, 0.8287], ["Se", "2e", 0.9085, 0.25, 0.0715], ["Se", "2e", 0.9066, 0.25, 0.6718], ["Se", "4f", 0.4846, 0.503, 0.7886]], "relaxed_in": "r²SCAN+rVV10", "starting_structure": "a calculated one from the Alexandria database"}, "ground_state": {"method": "r²SCAN+rVV10", "program": "dft", "energy_above_hull_meV_per_atom": 62, "magnetic_order": "ferromagnetic", "kind_of_order_is_decided_in_this_method": false}, "notes_on_the_results": {"notes": ["By Löwdin's projections, V's d orbitals hold 3.71 electrons, and dxy + dx²−y² − (dxz + dyz)/2 − dz² is −0.46, with z along the axis of Vzz. These counts move charge from anions to cations, so they compare only between sites with like neighbours, and to about 0.03 electron. A positive imbalance makes Vzz more positive, but uneven p orbitals, which aren't counted, often outweigh it.", "Where the asymmetry is near 1, Vzz's sign and axis say little.", "The remaining notes are on the crystal's structure and ground state.", "The magnetic order is undecided, since the lowest states are too close to rank with confidence.", "The gap depends on the order: in r²SCAN+rVV10 and on the same k-points, another state, with opposed spins and no net moment, has a gap that is 0.09 eV wider.", "Calculated moments can open a gap as narrow as this crystal's in one that is really a metal, as r²SCAN's do in TaSe₂, though a real gap may also be wider."]}, "run_times": {"this_property": ["r²SCAN+rVV10 single point with electric field gradients (14 atoms, 96 k-points, spin-polarised): 22 s on 16 vCPUs (AMD EPYC).", "r²SCAN+rVV10 single point (14 atoms, 96 k-points, spin-polarised): 27 s on 16 vCPUs (AMD EPYC).", "Together these used 13 vCPU-minutes."]}}